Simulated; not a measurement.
{"formula": "Na2CuScF7", "space_group": "Pnma", "property": "refractive index and optical absorption", "method": {"name": "r²SCAN by independent particles, moved to HSE06's gap, without excitons, local fields, phonons or spin–orbit coupling", "program": "dft", "known_error": "We have no test on magnets, and in our tests on 54 other crystals with direct gaps over 1.2 eV, it missed the refractive index measured below the gap by 3% on average."}, "notes": ["The onsets share the error of HSE06's gap. In our tests on 44 magnetic insulators of 3d metals, HSE06 missed the measured gap, mostly an edge of absorption, by 0.7 eV on average, and was usually too wide.", "The remaining notes are on the crystal's structure and ground state.", "r²SCAN can choose the wrong magnetic order, or give one to a crystal that really has none."], "caution": "Some of these results are doubtful; see the notes after them.", "structure": {"cell": {"a": 10.191, "b": 7.183, "c": 7.534}, "sites": [["Na", "4a", 0, 0, 0], ["Na", "4c", 0.2396, 0.25, 0.28], ["Cu", "4b", 0, 0, 0.5], ["Sc", "4c", 0.2226, 0.25, 0.7541], ["F", "4c", 0.0794, 0.25, 0.5128], ["F", "4c", 0.1439, 0.25, 0.0049], ["F", "4c", 0.344, 0.25, 0.5456], ["F", "8d", 0.1247, 0.0003, 0.7379], ["F", "8d", 0.1395, 0.5578, 0.3475]], "relaxed_in": "r²SCAN", "starting_structure": "a measured one from the Crystallography Open Database"}, "values": {"refractive_index_at_long_wavelengths": 1.43, "electronic_permittivity": 2.04, "refractive_index_at_589_nm": 1.44, "refractive_index_at_589_nm_by_polarisation": {"along a": 1.44, "along b": 1.45, "along c": 1.43}, "birefringence_at_long_wavelengths": 0.02, "birefringence_at_589_nm": 0.023, "abbe_number": 75, "onset_of_direct_absorption_at_1_per_μm_eV": 4.73, "onset_above_band_gap_eV": 0.02, "onset_of_direct_absorption_at_10_per_μm_eV": 4.8, "direct_absorption_at_589_nm_per_μm": 0, "efficiency_of_an_ideal_solar_cell_0.5_μm_thick_by_direct_absorption_percent": 0.0}, "ground_state": {"method": "r²SCAN", "program": "dft", "energy_above_hull_meV_per_atom": 13, "magnetic_order": "antiferromagnetic"}, "notes_on_the_results": {"notes": ["Every transition is moved up by 3.33 eV, which makes the least direct gap 4.71 eV, as in HSE06. That is also its band gap.", "The transition across r²SCAN's least direct gap, at Γ, is forbidden or nearly so: its Kane energy 2|p|²/m is under 0.01 eV. No transition at that point up to 3.0 eV higher has a mean Kane energy of 1 eV. But absorption is strong just above that gap, so the transition across the least direct gap doesn't describe the edge.", "The polarisations' onsets lie close together: their spread, from where one reaches 1 per μm to where all do, is 0.02 eV.", "Up to 12 eV, the mean ε₂, smoothed by 0.1 eV, has 5 peaks, of which the lowest in energy and the most prominent are 0.28 at 5.5 eV, 0.24 at 6.2 eV, 0.51 at 8.3 eV and 0.74 at 9.8 eV.", "The shift exceeds the gap that it corrects, so the strength of the absorption near the edge is uncertain. Where that absorption is strong, the index is uncertain too, even at long wavelengths. In a magnet one shift for all transitions is crude, and those within an ion's own shell, which colour many such crystals, are missing.", "The remaining notes are on the crystal's structure and ground state.", "The crystal's relaxation moved far from the starting structure.", "Its volume ends 6% smaller than in the measured structure from which it began, which is beyond the usual error.", "Without a U, the gap in r²SCAN of a compound with moments on an open d shell can be several times too narrow."]}, "run_times": {"this_property": ["HSE06 single point with band energies (44 atoms, 18 k-points, bands at 6 k-points, spin-polarised): 82 s on 32 vCPUs (AMD EPYC).", "r²SCAN single point with independent-particle optics (44 atoms, 72 k-points, 36-point k-mesh for the optics, 337 bands, k·p interpolation between the k-points, spin-polarised): 2.0 min on 16 vCPUs (AMD EPYC).", "r²SCAN single point with independent-particle optics (44 atoms, 72 k-points, 1 k-point for the optics, 75 empty bands, spin-polarised): 2.0 min on 16 vCPUs (AMD EPYC).", "Together these used 1.8 vCPU-hours."]}}